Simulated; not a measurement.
{"formula": "Rb3K4O2I3", "space_group": "Immm", "property": "Bader charges", "method": {"name": "r²SCAN+rVV10, with Bader's analysis of the density", "program": "our DFT code", "known_error": "In our tests on over 100 crystals, our DFT code's and VASP's mean charges of an element differed by 0.01 e in the median, and by about 0.3 e at most, in perchlorates, where our DFT code's match a calculation with all the electrons."}, "notes": ["A Bader charge is not an oxidation state: in a salt it's usually smaller, and in an alloy it also counts how the atoms share the space.", "Our own script averages the atoms' charges, and gives any maximum of the density on a bond between two like atoms of a non-metal or metalloid to those atoms.", "The values leave out spin–orbit coupling.", "The remaining notes are on the crystal's structure and ground state.", "The gap in r²SCAN+rVV10 is typically 20 to 30% too narrow, by our tests."], "structure": {"cell": {"a": 5.248, "b": 5.478, "c": 28.372}, "sites": [["Rb", "2a", 0, 0, 0], ["Rb", "4j", 0.5, 0, 0.4047], ["K", "4i", 0, 0, 0.1882], ["K", "4j", 0.5, 0, 0.098], ["O", "4i", 0, 0, 0.0988], ["I", "2c", 0.5, 0.5, 0], ["I", "4i", 0, 0, 0.313]], "relaxed_in": "r²SCAN+rVV10", "starting_structure": "a calculated one from the Alexandria database"}, "values": {"mean_charges_e": {"Rb": 0.77, "K": 0.8, "O": -1.52, "I": -0.82}, "mean_basin_volumes_Å3": {"Rb": 27.8, "K": 23.2, "O": 21.2, "I": 61.3}}, "ground_state": {"method": "r²SCAN+rVV10", "program": "our DFT code", "energy_above_hull_meV_per_atom": 26, "magnetic_order": "none"}, "run_times": {"this_property": ["Our DFT code, r²SCAN+rVV10 single point with Bader charges (12 atoms, 100 k-points): 68 s on 4 vCPUs (Intel Xeon)."]}}